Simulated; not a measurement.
{"material": "amorphous In₀.₇Ti₀.₃O₁.₂N₀.₃ on 4H-SiC", "family": "amorphous insulators on GaN and silicon carbide", "design": {"channel": "4H-SiC", "host": "In", "guest": "Ti", "share": 0.3, "nitrogen": 0.2}, "what": "one periodic stack of amorphous In₀.₇Ti₀.₃O₁.₂N₀.₃ and 4H-SiC(0001), with two interfaces", "formula": "In31Ti13C120H24N15O62Si120", "method": "Quenched from the melt with the learned potential PET-MAD, and partly relaxed in r²SCAN with the channel's inner planes held. The barriers use this stack's line-up, HSE06 edges for the channel, and dielectric-dependent PBE0 edges for the vibrating glass. The channel is two mirrored halves, whose backs are capped with hydrogen and face each other across a gap.", "check_against_measurements": {"summary": "Barriers for holes were compared with 18 photoemission values from three groups, mostly of simple oxides on GaN. A change of insulator within one group's values was 0.63 eV off, against 1.03 eV for predicting no change, but among the metal oxides alone it was hardly better than predicting no change. Barriers for electrons failed the same check (1.6 eV off, no better than no change), and oxynitrides, the interface's own dipole and the other properties are unchecked.", "properties": {"barrier for holes": {"bar": "missed, with an error in a change of 0.63 eV, where 0.5 was allowed and predicting no change gives 1.03", "least_change_taken_as_resolved": "0.65 eV"}}, "failed": {"barrier for electrons": "an error in a change of 1.63 eV, against a bar of 0.50 and 1.60 for predicting no change"}}, "known_limit": "Against 12 measured cases on GaN and SiC, ten of this method's conduction edges were within about 0.8 eV, as often high as low. MgO's was about 3 eV too low, and that of an oxide of Al and Ti 1.5 eV too high. So a change in the barrier for electrons between insulators was no better than predicting none.", "caveats": ["By our own rule, a cell is partly crystallised if its cations' strongest Bragg peak is over half a perfect crystal's. Glassy ones have 0.15 to 0.4 of it, and some lie between.", "The hybrid's gaps of these glasses can miss those of real films by about 2 eV either way. Silica's is 9.9 eV against a measured 8.9 (Afanas'ev and Stesmans, 2000), and MgO's barriers on GaN are 2.3 eV for holes and 0.1 for electrons, against a measured 1.2 and 2.8 (Supardan and colleagues, 2019)."], "quench_ps": 13.8, "partly_crystallised": false, "strongest_bragg_peak_of_the_cations": 0.209, "barriers_ev": {"electrons": -1.435, "holes": 1.045}, "r2scan_gap_at_one_k_point_ev": 0.037, "largest_force_left_ev_angstrom": 0.107, "structure_from_learned_potential": {"lattice_angstrom": [[9.228, 5.328, 0.0], [-9.228, 5.328, 0.0], [0.0, 0.0, 46.322]], "sites_fractional": [["Si", 0.9993, 0.5012, 0.5917], ["Si", 0.1646, 0.8315, 0.593], ["Si", 0.0009, 0.9976, 0.5927], ["Si", 0.1647, 0.3328, 0.592], ["Si", 0.3327, 0.6698, 0.5931], ["Si", 0.3338, 0.1697, 0.5931], ["Si", 0.5004, 0.5017, 0.5917], ["Si", 0.6665, 0.8361, 0.5911], ["Si", 0.502, 0.0024, 0.5909], ["Si", 0.6671, 0.3343, 0.5909], ["Si", 0.8346, 0.6658, 0.5899], ["Si", 0.8321, 0.169, 0.5916], ["C", 0.1662, 0.6673, 0.5782], ["C", 0.3321, 0.0001, 0.5791], ["C", 0.1655, 0.1665, 0.5785], ["C", 0.3323, 0.501, 0.5786], ["C", 0.4994, 0.8342, 0.5777], ["C", 0.5005, 0.3351, 0.5779], ["C", 0.6676, 0.6686, 0.5777], ["C", 0.8353, 0.0022, 0.5785], ["C", 0.6667, 0.1681, 0.5769], ["C", 0.8336, 0.4995, 0.577], ["C", 0.001, 0.8332, 0.5775], ["C", 0.9998, 0.3346, 0.578], ["Si", 0.1666, 0.6669, 0.5377], ["Si", 0.3326, 0.9998, 0.538], ["Si", 0.1664, 0.1665, 0.5379], ["Si", 0.3329, 0.5002, 0.5379], ["Si", 0.4995, 0.8331, 0.5374], ["Si", 0.4998, 0.3334, 0.5375], ["Si", 0.6666, 0.6669, 0.5373], ["Si", 0.834, 0.0006, 0.5377], ["Si", 0.6667, 0.1669, 0.537], ["Si", 0.8335, 0.4997, 0.5369], ["Si", 0.0006, 0.8336, 0.5373], ["Si", 0.0001, 0.3336, 0.5375], ["C", 0.1667, 0.5, 0.5238], ["C", 0.3333, 0.8333, 0.5238], ["C", 0.1667, 1.0, 0.5238], ["C", 0.3333, 0.3333, 0.5238], ["C", 0.5, 0.6667, 0.5238], ["C", 0.5, 0.1667, 0.5238], ["C", 0.6667, 0.5, 0.5238], ["C", 0.8333, 0.8333, 0.5238], ["C", 0.6667, 1.0, 0.5238], ["C", 0.8333, 0.3333, 0.5238], ["C", 0.0, 0.6667, 0.5238], ["C", 0.0, 0.1667, 0.5238], ["Si", 0.1667, 0.5, 0.4829], ["Si", 0.3333, 0.8333, 0.4829], ["Si", 0.1667, 1.0, 0.4829], ["Si", 0.3333, 0.3333, 0.4829], ["Si", 0.5, 0.6667, 0.4829], ["Si", 0.5, 0.1667, 0.4829], ["Si", 0.6667, 0.5, 0.4829], ["Si", 0.8333, 0.8333, 0.4829], ["Si", 0.6667, 1.0, 0.4829], ["Si", 0.8333, 0.3333, 0.4829], ["Si", 0.0, 0.6667, 0.4829], ["Si", 0.0, 0.1667, 0.4829], ["C", 0.1667, 0.6667, 0.4693], ["C", 0.3333, 0.0, 0.4693], ["C", 0.1667, 0.1667, 0.4693], ["C", 0.3333, 0.5, 0.4693], ["C", 0.5, 0.8333, 0.4693], ["C", 0.5, 0.3333, 0.4693], ["C", 0.6667, 0.6667, 0.4693], ["C", 0.8333, 0.0, 0.4693], ["C", 0.6667, 0.1667, 0.4693], ["C", 0.8333, 0.5, 0.4693], ["C", 0.0, 0.8333, 0.4693], ["C", 0.0, 0.3333, 0.4693], ["Si", 0.1667, 0.6667, 0.4285], ["Si", 0.3333, 0.0, 0.4285], ["Si", 0.1667, 0.1667, 0.4285], ["Si", 0.3333, 0.5, 0.4285], ["Si", 0.5, 0.8333, 0.4285], ["Si", 0.5, 0.3333, 0.4285], ["Si", 0.6667, 0.6667, 0.4285], ["Si", 0.8333, 0.0, 0.4285], ["Si", 0.6667, 0.1667, 0.4285], ["Si", 0.8333, 0.5, 0.4285], ["Si", 0.0, 0.8333, 0.4285], ["Si", 0.0, 0.3333, 0.4285], ["C", 1.0, 0.5, 0.4151], ["C", 0.1667, 0.8333, 0.4151], ["C", 0.0, 0.0, 0.4151], ["C", 0.1667, 0.3333, 0.4151], ["C", 0.3333, 0.6667, 0.4151], ["C", 0.3333, 0.1667, 0.4151], ["C", 0.5, 0.5, 0.4151], ["C", 0.6667, 0.8333, 0.4151], ["C", 0.5, 1.0, 0.4151], ["C", 0.6667, 0.3333, 0.4151], ["C", 0.8333, 0.6667, 0.4151], ["C", 0.8333, 0.1667, 0.4151], ["Si", 1.0, 0.5, 0.3742], ["Si", 0.1667, 0.8333, 0.3742], ["Si", 0.0, 0.0, 0.3742], ["Si", 0.1667, 0.3333, 0.3742], ["Si", 0.3333, 0.6667, 0.3742], ["Si", 0.3333, 0.1667, 0.3742], ["Si", 0.5, 0.5, 0.3742], ["Si", 0.6667, 0.8333, 0.3742], ["Si", 0.5, 1.0, 0.3742], ["Si", 0.6667, 0.3333, 0.3742], ["Si", 0.8333, 0.6667, 0.3742], ["Si", 0.8333, 0.1667, 0.3742], ["C", 0.1667, 0.6667, 0.3606], ["C", 0.3333, 0.0, 0.3606], ["C", 0.1667, 0.1667, 0.3606], ["C", 0.3333, 0.5, 0.3606], ["C", 0.5, 0.8333, 0.3606], ["C", 0.5, 0.3333, 0.3606], ["C", 0.6667, 0.6667, 0.3606], ["C", 0.8333, 0.0, 0.3606], ["C", 0.6667, 0.1667, 0.3606], ["C", 0.8333, 0.5, 0.3606], ["C", 0.0, 0.8333, 0.3606], ["C", 0.0, 0.3333, 0.3606], ["H", 0.1667, 0.6667, 0.3375], ["H", 0.3333, 0.0, 0.3375], ["H", 0.1667, 0.1667, 0.3375], ["H", 0.3333, 0.5, 0.3375], ["H", 0.5, 0.8333, 0.3375], ["H", 0.5, 0.3333, 0.3375], ["H", 0.6667, 0.6667, 0.3375], ["H", 0.8333, 0.0, 0.3375], ["H", 0.6667, 0.1667, 0.3375], ["H", 0.8333, 0.5, 0.3375], ["H", 0.0, 0.8333, 0.3375], ["H", 0.0, 0.3333, 0.3375], ["Si", 0.0002, 0.502, 0.0003], ["Si", 0.1676, 0.8376, 0.9986], ["Si", 0.9957, 0.9973, 0.9994], ["Si", 0.1615, 0.332, 0.0008], ["Si", 0.3276, 0.6627, 0.9985], ["Si", 0.3343, 0.168, 1.0], ["Si", 0.4964, 0.4962, 0.0005], ["Si", 0.6643, 0.8251, 0.9989], ["Si", 0.5026, 0.0004, 0.9982], ["Si", 0.6683, 0.3351, 0.9988], ["Si", 0.8375, 0.6669, 0.9997], ["Si", 0.8332, 0.1654, 0.0012], ["C", 0.1666, 0.67, 0.0131], ["C", 0.3352, 0.0011, 0.0127], ["C", 0.1645, 0.1655, 0.0129], ["C", 0.3301, 0.4982, 0.0135], ["C", 0.4986, 0.8302, 0.0121], ["C", 0.4999, 0.3324, 0.0137], ["C", 0.6667, 0.6625, 0.0133], ["C", 0.8296, 0.9952, 0.0134], ["C", 0.6663, 0.1668, 0.0133], ["C", 0.8339, 0.5004, 0.0136], ["C", 0.0013, 0.8347, 0.0134], ["C", 0.9988, 0.3341, 0.0145], ["Si", 0.1669, 0.6678, 0.0539], ["Si", 0.3339, 0.0001, 0.0538], ["Si", 0.1662, 0.1664, 0.054], ["Si", 0.3327, 0.4999, 0.0542], ["Si", 0.4998, 0.8329, 0.0534], ["Si", 0.5002, 0.333, 0.0542], ["Si", 0.6668, 0.666, 0.0541], ["Si", 0.8323, 0.9986, 0.0541], ["Si", 0.6662, 0.1666, 0.0539], ["Si", 0.8333, 0.4999, 0.0541], ["Si", 0.0004, 0.8336, 0.054], ["Si", 0.9999, 0.3338, 0.0547], ["C", 0.1667, 0.5, 0.0678], ["C", 0.3333, 0.8333, 0.0678], ["C", 0.1667, 1.0, 0.0678], ["C", 0.3333, 0.3333, 0.0678], ["C", 0.5, 0.6667, 0.0678], ["C", 0.5, 0.1667, 0.0678], ["C", 0.6667, 0.5, 0.0678], ["C", 0.8333, 0.8333, 0.0678], ["C", 0.6667, 1.0, 0.0678], ["C", 0.8333, 0.3333, 0.0678], ["C", 0.0, 0.6667, 0.0678], ["C", 0.0, 0.1667, 0.0678], ["Si", 0.1667, 0.5, 0.1087], ["Si", 0.3333, 0.8333, 0.1087], ["Si", 0.1667, 1.0, 0.1087], ["Si", 0.3333, 0.3333, 0.1087], ["Si", 0.5, 0.6667, 0.1087], ["Si", 0.5, 0.1667, 0.1087], ["Si", 0.6667, 0.5, 0.1087], ["Si", 0.8333, 0.8333, 0.1087], ["Si", 0.6667, 1.0, 0.1087], ["Si", 0.8333, 0.3333, 0.1087], ["Si", 0.0, 0.6667, 0.1087], ["Si", 0.0, 0.1667, 0.1087], ["C", 0.1667, 0.6667, 0.1223], ["C", 0.3333, 0.0, 0.1223], ["C", 0.1667, 0.1667, 0.1223], ["C", 0.3333, 0.5, 0.1223], ["C", 0.5, 0.8333, 0.1223], ["C", 0.5, 0.3333, 0.1223], ["C", 0.6667, 0.6667, 0.1223], ["C", 0.8333, 0.0, 0.1223], ["C", 0.6667, 0.1667, 0.1223], ["C", 0.8333, 0.5, 0.1223], ["C", 0.0, 0.8333, 0.1223], ["C", 0.0, 0.3333, 0.1223], ["Si", 0.1667, 0.6667, 0.1631], ["Si", 0.3333, 0.0, 0.1631], ["Si", 0.1667, 0.1667, 0.1631], ["Si", 0.3333, 0.5, 0.1631], ["Si", 0.5, 0.8333, 0.1631], ["Si", 0.5, 0.3333, 0.1631], ["Si", 0.6667, 0.6667, 0.1631], ["Si", 0.8333, 0.0, 0.1631], ["Si", 0.6667, 0.1667, 0.1631], ["Si", 0.8333, 0.5, 0.1631], ["Si", 0.0, 0.8333, 0.1631], ["Si", 0.0, 0.3333, 0.1631], ["C", 1.0, 0.5, 0.1765], ["C", 0.1667, 0.8333, 0.1765], ["C", 0.0, 0.0, 0.1765], ["C", 0.1667, 0.3333, 0.1765], ["C", 0.3333, 0.6667, 0.1765], ["C", 0.3333, 0.1667, 0.1765], ["C", 0.5, 0.5, 0.1765], ["C", 0.6667, 0.8333, 0.1765], ["C", 0.5, 1.0, 0.1765], ["C", 0.6667, 0.3333, 0.1765], ["C", 0.8333, 0.6667, 0.1765], ["C", 0.8333, 0.1667, 0.1765], ["Si", 1.0, 0.5, 0.2174], ["Si", 0.1667, 0.8333, 0.2174], ["Si", 0.0, 0.0, 0.2174], ["Si", 0.1667, 0.3333, 0.2174], ["Si", 0.3333, 0.6667, 0.2174], ["Si", 0.3333, 0.1667, 0.2174], ["Si", 0.5, 0.5, 0.2174], ["Si", 0.6667, 0.8333, 0.2174], ["Si", 0.5, 1.0, 0.2174], ["Si", 0.6667, 0.3333, 0.2174], ["Si", 0.8333, 0.6667, 0.2174], ["Si", 0.8333, 0.1667, 0.2174], ["C", 0.1667, 0.6667, 0.231], ["C", 0.3333, 0.0, 0.231], ["C", 0.1667, 0.1667, 0.231], ["C", 0.3333, 0.5, 0.231], ["C", 0.5, 0.8333, 0.231], ["C", 0.5, 0.3333, 0.231], ["C", 0.6667, 0.6667, 0.231], ["C", 0.8333, 0.0, 0.231], ["C", 0.6667, 0.1667, 0.231], ["C", 0.8333, 0.5, 0.231], ["C", 0.0, 0.8333, 0.231], ["C", 0.0, 0.3333, 0.231], ["H", 0.1667, 0.6667, 0.2541], ["H", 0.3333, 0.0, 0.2541], ["H", 0.1667, 0.1667, 0.2541], ["H", 0.3333, 0.5, 0.2541], ["H", 0.5, 0.8333, 0.2541], ["H", 0.5, 0.3333, 0.2541], ["H", 0.6667, 0.6667, 0.2541], ["H", 0.8333, 0.0, 0.2541], ["H", 0.6667, 0.1667, 0.2541], ["H", 0.8333, 0.5, 0.2541], ["H", 0.0, 0.8333, 0.2541], ["H", 0.0, 0.3333, 0.2541], ["In", 0.9441, 0.9752, 0.76], ["In", 0.1751, 0.1856, 0.8697], ["O", 0.7631, 0.8355, 0.7876], ["N", 0.5369, 0.8833, 0.8011], ["O", 0.5046, 0.5122, 0.6267], ["O", 0.9835, 0.9916, 0.9641], ["O", 0.4874, 0.4887, 0.9652], ["O", 0.2526, 0.9017, 0.7376], ["O", 0.1504, 0.3312, 0.9648], ["O", 0.1152, 0.9529, 0.7872], ["N", 0.4322, 0.7518, 0.8973], ["In", 0.3208, 0.3258, 0.9365], ["O", 0.5424, 0.9832, 0.7252], ["Ti", 0.5425, 0.7293, 0.8205], ["N", 0.3156, 0.3626, 0.6896], ["O", 0.655, 0.797, 0.9634], ["In", 0.9073, 0.3178, 0.8716], ["O", 0.8259, 0.1783, 0.6264], ["O", 0.8661, 0.8214, 0.6785], ["O", 0.252, 0.9045, 0.8369], ["O", 0.5232, 0.573, 0.799], ["O", 0.5206, 0.4777, 0.9091], ["In", 0.0992, 0.7265, 0.7644], ["O", 0.3373, 0.1805, 0.627], ["O", 0.6974, 0.4477, 0.794], ["In", 0.0331, 0.8729, 0.9326], ["O", 0.9537, 0.134, 0.7897], ["In", 0.3597, 0.0282, 0.9367], ["Ti", 0.7774, 0.1175, 0.7144], ["N", 0.3892, 0.3401, 0.8558], ["Ti", 0.8314, 0.5005, 0.6541], ["Ti", 0.1724, 0.6785, 0.659], ["In", 0.467, 0.3384, 0.8123], ["O", 0.8338, 0.6549, 0.625], ["O", 0.034, 0.0018, 0.844], ["In", 0.6405, 0.9237, 0.8792], ["O", 0.1205, 0.1118, 0.7341], ["O", 0.1238, 0.3526, 0.8578], ["In", 0.857, 0.6586, 0.7087], ["Ti", 0.1499, 0.507, 0.8359], ["N", 0.963, 0.1975, 0.696], ["N", 0.512, 0.0036, 0.961], ["O", 0.6884, 0.5142, 0.6735], ["O", 0.153, 0.6388, 0.8628], ["O", 0.2417, 0.4507, 0.9141], ["O", 0.3462, 0.3152, 0.7752], ["In", 0.4844, 0.0333, 0.8195], ["O", 0.4715, 0.6536, 0.7429], ["O", 0.0038, 0.9785, 0.6274], ["N", 0.9944, 0.6633, 0.6734], ["O", 0.8407, 0.7692, 0.9093], ["Ti", 0.0848, 0.8822, 0.8239], ["O", 0.1583, 0.3336, 0.6274], ["In", 0.9414, 0.1141, 0.9312], ["O", 0.1509, 0.8189, 0.6283], ["Ti", 0.0349, 0.8738, 0.6574], ["Ti", 0.136, 0.2705, 0.7151], ["O", 0.5229, 0.0151, 0.6257], ["O", 0.4797, 0.9613, 0.8615], ["O", 0.6048, 0.255, 0.836], ["In", 0.724, 0.6346, 0.7736], ["O", 0.1383, 0.3883, 0.7435], ["O", 0.3682, 0.6201, 0.8398], ["O", 0.3234, 0.8249, 0.6809], ["In", 0.9636, 0.3291, 0.7771], ["O", 0.1722, 0.857, 0.9631], ["Ti", 0.3007, 0.8147, 0.8762], ["N", 0.6914, 0.7954, 0.8495], ["O", 0.5309, 0.1782, 0.9104], ["N", 0.9333, 0.3221, 0.9166], ["N", 0.6692, 0.5121, 0.7344], ["N", 0.9348, 0.3995, 0.825], ["O", 0.6735, 0.343, 0.9641], ["O", 0.8521, 0.677, 0.9645], ["O", 0.1788, 0.9933, 0.6794], ["O", 0.6631, 0.8371, 0.6262], ["In", 0.7049, 0.2016, 0.9376], ["O", 0.6776, 0.3356, 0.626], ["In", 0.4954, 0.8178, 0.9404], ["Ti", 0.7879, 0.4408, 0.8293], ["O", 0.8441, 0.1695, 0.9665], ["In", 0.2849, 0.1065, 0.7588], ["In", 0.506, 0.526, 0.7117], ["O", 0.3141, 0.6495, 0.9633], ["In", 0.8444, 0.0001, 0.824], ["N", 0.7716, 0.4839, 0.8686], ["In", 0.3465, 0.203, 0.6707], ["In", 0.6294, 0.3002, 0.7504], ["In", 0.8068, 0.6957, 0.8663], ["In", 0.5064, 0.8472, 0.6563], ["O", 0.9235, 0.6999, 0.8265], ["N", 0.7955, 0.2507, 0.7448], ["O", 0.9259, 0.7712, 0.7476], ["In", 0.5857, 0.8696, 0.7582], ["O", 0.2238, 0.8811, 0.9043], ["O", 0.466, 0.1552, 0.7855], ["Ti", 0.1026, 0.4466, 0.939], ["N", 0.1367, 0.1196, 0.9137], ["O", 0.9921, 0.5024, 0.627], ["O", 0.807, 0.1057, 0.8574], ["Ti", 0.6484, 0.1701, 0.6534], ["In", 0.3317, 0.5018, 0.6535], ["In", 0.5554, 0.3259, 0.8795], ["O", 0.7204, 0.0115, 0.919], ["O", 0.7776, 0.9652, 0.7333], ["In", 0.6882, 0.6893, 0.6514], ["O", 0.8071, 0.3339, 0.6723], ["N", 0.3279, 0.6789, 0.6297], ["In", 0.3256, 0.4957, 0.7706], ["O", 0.4352, 0.1772, 0.7241], ["O", 0.151, 0.5103, 0.6739], ["O", 0.3341, 0.1734, 0.9642], ["O", 0.173, 0.5004, 0.7963], ["O", 0.5199, 0.673, 0.6777], ["In", 0.6742, 0.6217, 0.9393], ["Ti", 0.3894, 0.9844, 0.71], ["In", 0.9877, 0.3052, 0.6568], ["O", 0.0126, 0.5053, 0.9653], ["O", 0.4929, 0.1316, 0.6747], ["O", 0.678, 0.0412, 0.6752], ["In", 0.3965, 0.5416, 0.8808]]}, "structure_after_r2scan": {"lattice_angstrom": [[9.228, 5.328, 0.0], [-9.228, 5.328, 0.0], [0.0, 0.0, 46.322]], "sites_fractional": [["Si", 0.9997, 0.501, 0.5916], ["Si", 0.1651, 0.8317, 0.593], ["Si", 0.0011, 0.9976, 0.5927], ["Si", 0.1649, 0.3321, 0.5921], ["Si", 0.3327, 0.67, 0.5932], ["Si", 0.3341, 0.1693, 0.5927], ["Si", 0.5002, 0.5012, 0.5917], ["Si", 0.6668, 0.8362, 0.5912], ["Si", 0.5022, 0.0028, 0.591], ["Si", 0.6667, 0.3337, 0.5908], ["Si", 0.8348, 0.6657, 0.5899], ["Si", 0.8322, 0.1685, 0.5918], ["C", 0.1659, 0.6669, 0.5784], ["C", 0.3322, 0.9996, 0.5791], ["C", 0.1655, 0.1659, 0.5786], ["C", 0.3321, 0.5005, 0.5789], ["C", 0.4994, 0.8342, 0.578], ["C", 0.5003, 0.3346, 0.578], ["C", 0.6673, 0.6682, 0.578], ["C", 0.835, 0.0018, 0.5788], ["C", 0.6666, 0.1677, 0.5772], ["C", 0.8333, 0.499, 0.5773], ["C", 0.0008, 0.8328, 0.5778], ["C", 0.9996, 0.3338, 0.5783], ["Si", 0.1669, 0.667, 0.5377], ["Si", 0.3329, 0.9998, 0.5379], ["Si", 0.1665, 0.1666, 0.5378], ["Si", 0.3331, 0.5003, 0.5379], ["Si", 0.4997, 0.8334, 0.5375], ["Si", 0.5001, 0.3337, 0.5375], ["Si", 0.6668, 0.6671, 0.5373], ["Si", 0.8342, 0.0007, 0.5378], ["Si", 0.6669, 0.167, 0.537], ["Si", 0.8336, 0.4998, 0.537], ["Si", 0.0008, 0.8337, 0.5374], ["Si", 0.0002, 0.3336, 0.5375], ["C", 0.1667, 0.5, 0.5238], ["C", 0.3333, 0.8333, 0.5238], ["C", 0.1667, 1.0, 0.5238], ["C", 0.3333, 0.3333, 0.5238], ["C", 0.5, 0.6667, 0.5238], ["C", 0.5, 0.1667, 0.5238], ["C", 0.6667, 0.5, 0.5238], ["C", 0.8333, 0.8333, 0.5238], ["C", 0.6667, 1.0, 0.5238], ["C", 0.8333, 0.3333, 0.5238], ["C", 0.0, 0.6667, 0.5238], ["C", 0.0, 0.1667, 0.5238], ["Si", 0.1667, 0.5, 0.4829], ["Si", 0.3333, 0.8333, 0.4829], ["Si", 0.1667, 1.0, 0.4829], ["Si", 0.3333, 0.3333, 0.4829], ["Si", 0.5, 0.6667, 0.4829], ["Si", 0.5, 0.1667, 0.4829], ["Si", 0.6667, 0.5, 0.4829], ["Si", 0.8333, 0.8333, 0.4829], ["Si", 0.6667, 1.0, 0.4829], ["Si", 0.8333, 0.3333, 0.4829], ["Si", 0.0, 0.6667, 0.4829], ["Si", 0.0, 0.1667, 0.4829], ["C", 0.1667, 0.6667, 0.4693], ["C", 0.3333, 0.0, 0.4693], ["C", 0.1667, 0.1667, 0.4693], ["C", 0.3333, 0.5, 0.4693], ["C", 0.5, 0.8333, 0.4693], ["C", 0.5, 0.3333, 0.4693], ["C", 0.6667, 0.6667, 0.4693], ["C", 0.8333, 0.0, 0.4693], ["C", 0.6667, 0.1667, 0.4693], ["C", 0.8333, 0.5, 0.4693], ["C", 0.0, 0.8333, 0.4693], ["C", 0.0, 0.3333, 0.4693], ["Si", 0.1667, 0.6667, 0.4285], ["Si", 0.3333, 0.0, 0.4285], ["Si", 0.1667, 0.1667, 0.4285], ["Si", 0.3333, 0.5, 0.4285], ["Si", 0.5, 0.8333, 0.4285], ["Si", 0.5, 0.3333, 0.4285], ["Si", 0.6667, 0.6667, 0.4285], ["Si", 0.8333, 0.0, 0.4285], ["Si", 0.6667, 0.1667, 0.4285], ["Si", 0.8333, 0.5, 0.4285], ["Si", 0.0, 0.8333, 0.4285], ["Si", 0.0, 0.3333, 0.4285], ["C", 1.0, 0.5, 0.4151], ["C", 0.1667, 0.8333, 0.4151], ["C", 0.0, 0.0, 0.4151], ["C", 0.1667, 0.3333, 0.4151], ["C", 0.3333, 0.6667, 0.4151], ["C", 0.3333, 0.1667, 0.4151], ["C", 0.5, 0.5, 0.4151], ["C", 0.6667, 0.8333, 0.4151], ["C", 0.5, 1.0, 0.4151], ["C", 0.6667, 0.3333, 0.4151], ["C", 0.8333, 0.6667, 0.4151], ["C", 0.8333, 0.1667, 0.4151], ["Si", 1.0, 0.5, 0.3742], ["Si", 0.1667, 0.8333, 0.3742], ["Si", 0.0, 0.0, 0.3742], ["Si", 0.1667, 0.3333, 0.3742], ["Si", 0.3333, 0.6667, 0.3742], ["Si", 0.3333, 0.1667, 0.3742], ["Si", 0.5, 0.5, 0.3742], ["Si", 0.6667, 0.8333, 0.3742], ["Si", 0.5, 1.0, 0.3742], ["Si", 0.6667, 0.3333, 0.3742], ["Si", 0.8333, 0.6667, 0.3742], ["Si", 0.8333, 0.1667, 0.3742], ["C", 0.1667, 0.6667, 0.3606], ["C", 0.3333, 0.0, 0.3606], ["C", 0.1667, 0.1667, 0.3606], ["C", 0.3333, 0.5, 0.3606], ["C", 0.5, 0.8333, 0.3606], ["C", 0.5, 0.3333, 0.3606], ["C", 0.6667, 0.6667, 0.3606], ["C", 0.8333, 0.0, 0.3606], ["C", 0.6667, 0.1667, 0.3606], ["C", 0.8333, 0.5, 0.3606], ["C", 0.0, 0.8333, 0.3606], ["C", 0.0, 0.3333, 0.3606], ["H", 0.1667, 0.6667, 0.3375], ["H", 0.3333, 0.0, 0.3375], ["H", 0.1667, 0.1667, 0.3375], ["H", 0.3333, 0.5, 0.3375], ["H", 0.5, 0.8333, 0.3375], ["H", 0.5, 0.3333, 0.3375], ["H", 0.6667, 0.6667, 0.3375], ["H", 0.8333, 0.0, 0.3375], ["H", 0.6667, 0.1667, 0.3375], ["H", 0.8333, 0.5, 0.3375], ["H", 0.0, 0.8333, 0.3375], ["H", 0.0, 0.3333, 0.3375], ["Si", 0.0007, 0.5012, 0.0006], ["Si", 0.1679, 0.8373, 0.9989], ["Si", 0.9964, 0.9978, 0.9997], ["Si", 0.162, 0.3321, 0.0009], ["Si", 0.3286, 0.6631, 0.9986], ["Si", 0.3343, 0.168, 0.0001], ["Si", 0.4969, 0.4963, 0.0007], ["Si", 0.665, 0.8257, 0.9991], ["Si", 0.503, 0.0005, 0.9983], ["Si", 0.669, 0.3352, 0.999], ["Si", 0.8383, 0.6671, 0.0], ["Si", 0.8339, 0.1655, 0.0012], ["C", 0.1665, 0.6694, 0.0131], ["C", 0.3352, 0.0009, 0.0128], ["C", 0.1648, 0.1655, 0.013], ["C", 0.3304, 0.4981, 0.0135], ["C", 0.4988, 0.8302, 0.0122], ["C", 0.5001, 0.3321, 0.0138], ["C", 0.6671, 0.6625, 0.0134], ["C", 0.8298, 0.9953, 0.0135], ["C", 0.6666, 0.1664, 0.0134], ["C", 0.8342, 0.5, 0.0137], ["C", 0.0015, 0.8346, 0.0135], ["C", 0.9989, 0.3334, 0.0146], ["Si", 0.1671, 0.6679, 0.0539], ["Si", 0.3342, 0.0003, 0.0538], ["Si", 0.1665, 0.1666, 0.0541], ["Si", 0.3328, 0.5, 0.0542], ["Si", 0.5, 0.8331, 0.0535], ["Si", 0.5005, 0.3332, 0.0542], ["Si", 0.6671, 0.6661, 0.0541], ["Si", 0.8325, 0.9988, 0.0541], ["Si", 0.6665, 0.1668, 0.0539], ["Si", 0.8336, 0.5001, 0.0542], ["Si", 0.0007, 0.8337, 0.0541], ["Si", 0.0001, 0.3338, 0.0547], ["C", 0.1667, 0.5, 0.0678], ["C", 0.3333, 0.8333, 0.0678], ["C", 0.1667, 1.0, 0.0678], ["C", 0.3333, 0.3333, 0.0678], ["C", 0.5, 0.6667, 0.0678], ["C", 0.5, 0.1667, 0.0678], ["C", 0.6667, 0.5, 0.0678], ["C", 0.8333, 0.8333, 0.0678], ["C", 0.6667, 1.0, 0.0678], ["C", 0.8333, 0.3333, 0.0678], ["C", 0.0, 0.6667, 0.0678], ["C", 0.0, 0.1667, 0.0678], ["Si", 0.1667, 0.5, 0.1087], ["Si", 0.3333, 0.8333, 0.1087], ["Si", 0.1667, 1.0, 0.1087], ["Si", 0.3333, 0.3333, 0.1087], ["Si", 0.5, 0.6667, 0.1087], ["Si", 0.5, 0.1667, 0.1087], ["Si", 0.6667, 0.5, 0.1087], ["Si", 0.8333, 0.8333, 0.1087], ["Si", 0.6667, 1.0, 0.1087], ["Si", 0.8333, 0.3333, 0.1087], ["Si", 0.0, 0.6667, 0.1087], ["Si", 0.0, 0.1667, 0.1087], ["C", 0.1667, 0.6667, 0.1223], ["C", 0.3333, 0.0, 0.1223], ["C", 0.1667, 0.1667, 0.1223], ["C", 0.3333, 0.5, 0.1223], ["C", 0.5, 0.8333, 0.1223], ["C", 0.5, 0.3333, 0.1223], ["C", 0.6667, 0.6667, 0.1223], ["C", 0.8333, 0.0, 0.1223], ["C", 0.6667, 0.1667, 0.1223], ["C", 0.8333, 0.5, 0.1223], ["C", 0.0, 0.8333, 0.1223], ["C", 0.0, 0.3333, 0.1223], ["Si", 0.1667, 0.6667, 0.1631], ["Si", 0.3333, 0.0, 0.1631], ["Si", 0.1667, 0.1667, 0.1631], ["Si", 0.3333, 0.5, 0.1631], ["Si", 0.5, 0.8333, 0.1631], ["Si", 0.5, 0.3333, 0.1631], ["Si", 0.6667, 0.6667, 0.1631], ["Si", 0.8333, 0.0, 0.1631], ["Si", 0.6667, 0.1667, 0.1631], ["Si", 0.8333, 0.5, 0.1631], ["Si", 0.0, 0.8333, 0.1631], ["Si", 0.0, 0.3333, 0.1631], ["C", 1.0, 0.5, 0.1765], ["C", 0.1667, 0.8333, 0.1765], ["C", 0.0, 0.0, 0.1765], ["C", 0.1667, 0.3333, 0.1765], ["C", 0.3333, 0.6667, 0.1765], ["C", 0.3333, 0.1667, 0.1765], ["C", 0.5, 0.5, 0.1765], ["C", 0.6667, 0.8333, 0.1765], ["C", 0.5, 1.0, 0.1765], ["C", 0.6667, 0.3333, 0.1765], ["C", 0.8333, 0.6667, 0.1765], ["C", 0.8333, 0.1667, 0.1765], ["Si", 1.0, 0.5, 0.2174], ["Si", 0.1667, 0.8333, 0.2174], ["Si", 0.0, 0.0, 0.2174], ["Si", 0.1667, 0.3333, 0.2174], ["Si", 0.3333, 0.6667, 0.2174], ["Si", 0.3333, 0.1667, 0.2174], ["Si", 0.5, 0.5, 0.2174], ["Si", 0.6667, 0.8333, 0.2174], ["Si", 0.5, 1.0, 0.2174], ["Si", 0.6667, 0.3333, 0.2174], ["Si", 0.8333, 0.6667, 0.2174], ["Si", 0.8333, 0.1667, 0.2174], ["C", 0.1667, 0.6667, 0.231], ["C", 0.3333, 0.0, 0.231], ["C", 0.1667, 0.1667, 0.231], ["C", 0.3333, 0.5, 0.231], ["C", 0.5, 0.8333, 0.231], ["C", 0.5, 0.3333, 0.231], ["C", 0.6667, 0.6667, 0.231], ["C", 0.8333, 0.0, 0.231], ["C", 0.6667, 0.1667, 0.231], ["C", 0.8333, 0.5, 0.231], ["C", 0.0, 0.8333, 0.231], ["C", 0.0, 0.3333, 0.231], ["H", 0.1667, 0.6667, 0.2541], ["H", 0.3333, 0.0, 0.2541], ["H", 0.1667, 0.1667, 0.2541], ["H", 0.3333, 0.5, 0.2541], ["H", 0.5, 0.8333, 0.2541], ["H", 0.5, 0.3333, 0.2541], ["H", 0.6667, 0.6667, 0.2541], ["H", 0.8333, 0.0, 0.2541], ["H", 0.6667, 0.1667, 0.2541], ["H", 0.8333, 0.5, 0.2541], ["H", 0.0, 0.8333, 0.2541], ["H", 0.0, 0.3333, 0.2541], ["In", 0.9457, 0.973, 0.7599], ["In", 0.1793, 0.1897, 0.8699], ["O", 0.7707, 0.832, 0.7883], ["N", 0.5554, 0.8935, 0.8021], ["O", 0.5042, 0.5106, 0.627], ["O", 0.9846, 0.9921, 0.9644], ["O", 0.4885, 0.4891, 0.9654], ["O", 0.2602, 0.9041, 0.7386], ["O", 0.1509, 0.3305, 0.9647], ["O", 0.1182, 0.9367, 0.7866], ["N", 0.4347, 0.7517, 0.897], ["In", 0.3245, 0.3279, 0.9368], ["O", 0.5446, 0.9839, 0.726], ["Ti", 0.552, 0.7319, 0.8204], ["N", 0.3146, 0.3585, 0.6898], ["O", 0.6547, 0.7971, 0.9637], ["In", 0.9149, 0.3216, 0.8712], ["O", 0.8242, 0.1773, 0.6269], ["O", 0.8649, 0.8184, 0.6787], ["O", 0.2615, 0.9074, 0.8367], ["O", 0.5258, 0.5696, 0.8], ["O", 0.5281, 0.4853, 0.9092], ["In", 0.1013, 0.7418, 0.7629], ["O", 0.3382, 0.1768, 0.6268], ["O", 0.7062, 0.4541, 0.7945], ["In", 0.0335, 0.873, 0.9336], ["O", 0.9582, 0.1335, 0.7898], ["In", 0.3617, 0.0309, 0.9369], ["Ti", 0.7813, 0.1138, 0.7132], ["N", 0.3954, 0.3446, 0.8572], ["Ti", 0.8331, 0.5005, 0.6533], ["Ti", 0.1739, 0.6793, 0.659], ["In", 0.4749, 0.3396, 0.8139], ["O", 0.8361, 0.6559, 0.6254], ["O", 0.0422, 0.0046, 0.8437], ["In", 0.6467, 0.9259, 0.8792], ["O", 0.1246, 0.11, 0.7351], ["O", 0.1349, 0.3633, 0.8568], ["In", 0.8524, 0.6525, 0.7075], ["Ti", 0.1586, 0.5178, 0.8351], ["N", 0.9666, 0.1983, 0.6964], ["N", 0.5131, 0.0044, 0.961], ["O", 0.6888, 0.5119, 0.6735], ["O", 0.1566, 0.6401, 0.8625], ["O", 0.2453, 0.4504, 0.9143], ["O", 0.3246, 0.3009, 0.7815], ["In", 0.4988, 0.0419, 0.8204], ["O", 0.478, 0.6489, 0.7449], ["O", 0.0038, 0.98, 0.6277], ["N", 0.9942, 0.6609, 0.6734], ["O", 0.8437, 0.7718, 0.9098], ["Ti", 0.0918, 0.8821, 0.825], ["O", 0.1588, 0.3315, 0.6277], ["In", 0.9449, 0.1156, 0.9316], ["O", 0.1512, 0.8178, 0.6286], ["Ti", 0.0333, 0.8729, 0.6566], ["Ti", 0.1402, 0.2673, 0.7152], ["O", 0.5225, 0.0158, 0.6263], ["O", 0.4891, 0.9709, 0.8627], ["O", 0.6144, 0.2634, 0.8368], ["In", 0.7163, 0.63, 0.7723], ["O", 0.1431, 0.3834, 0.7444], ["O", 0.3753, 0.6281, 0.8391], ["O", 0.326, 0.8268, 0.6816], ["In", 0.967, 0.3276, 0.7773], ["O", 0.1735, 0.8564, 0.9633], ["Ti", 0.3102, 0.8168, 0.8765], ["N", 0.6959, 0.7951, 0.8501], ["O", 0.5345, 0.1842, 0.9113], ["N", 0.9379, 0.3235, 0.9165], ["N", 0.6652, 0.507, 0.7341], ["N", 0.9416, 0.4027, 0.8247], ["O", 0.6743, 0.3426, 0.9644], ["O", 0.8541, 0.6774, 0.9648], ["O", 0.1761, 0.9914, 0.6793], ["O", 0.6636, 0.8375, 0.6266], ["In", 0.7074, 0.2023, 0.938], ["O", 0.6761, 0.3332, 0.6263], ["In", 0.4964, 0.8191, 0.9403], ["Ti", 0.8001, 0.452, 0.8294], ["O", 0.8438, 0.1676, 0.9665], ["In", 0.2906, 0.1098, 0.7603], ["In", 0.5047, 0.5235, 0.7108], ["O", 0.3164, 0.6511, 0.9634], ["In", 0.8486, 0.9995, 0.8239], ["N", 0.7821, 0.4863, 0.8697], ["In", 0.3446, 0.1994, 0.6697], ["In", 0.6342, 0.2993, 0.7494], ["In", 0.8101, 0.6954, 0.8674], ["In", 0.5065, 0.8463, 0.6557], ["O", 0.9347, 0.6992, 0.8283], ["N", 0.7999, 0.2497, 0.7447], ["O", 0.9259, 0.7628, 0.7472], ["In", 0.5859, 0.8688, 0.7582], ["O", 0.2323, 0.88, 0.9044], ["O", 0.4748, 0.1595, 0.786], ["Ti", 0.1044, 0.4475, 0.9388], ["N", 0.1399, 0.1206, 0.9139], ["O", 0.9927, 0.5016, 0.6274], ["O", 0.8175, 0.1081, 0.8576], ["Ti", 0.6502, 0.1713, 0.6529], ["In", 0.3311, 0.5004, 0.6532], ["In", 0.5636, 0.332, 0.8804], ["O", 0.7237, 0.0115, 0.9191], ["O", 0.7796, 0.9641, 0.7336], ["In", 0.687, 0.6871, 0.6509], ["O", 0.808, 0.3332, 0.6723], ["N", 0.3275, 0.6779, 0.6302], ["In", 0.3256, 0.4906, 0.7723], ["O", 0.4359, 0.1763, 0.7254], ["O", 0.1518, 0.5112, 0.6744], ["O", 0.3333, 0.1731, 0.9645], ["O", 0.1776, 0.5295, 0.7939], ["O", 0.5194, 0.6716, 0.6781], ["In", 0.676, 0.6241, 0.9401], ["Ti", 0.3957, 0.9871, 0.7094], ["In", 0.9893, 0.3067, 0.6565], ["O", 0.0126, 0.5009, 0.9655], ["O", 0.4954, 0.1327, 0.6759], ["O", 0.6788, 0.0412, 0.6758], ["In", 0.3977, 0.5411, 0.8805]]}, "definitions": "The barrier for holes is the channel's valence edge less the insulator's, and that for electrons is the insulator's conduction edge less the channel's. By our own rule, the glass's valence edge passes over one filled level for every 20 anions, which in oxides usually puts it 0.2 to 0.7 eV under the highest, and with nitrogen can put it further. Its conduction edge passes over up to as many empty levels that are spread over fewer than ten atoms.", "run_times": ["r²SCAN and HSE06 on the channel's crystal (8 atoms): 8 s on 16 vCPUs (Intel Xeon).", "melt, quench and vibrations of the glass with PET-MAD, 6 runs (115 atoms): 1,925 to 2,757 s each on 4 vCPUs (AMD EPYC).", "r²SCAN relaxation of the glass in the DFT code, 6 runs (115 atoms): 213 to 1,446 s each on 16 vCPUs (AMD EPYC, Intel Xeon).", "levels of the glass in the DFT code, once with HSE06 and twice with dielectric-dependent PBE0, 6 runs (115 atoms): 606 to 698 s each on 16 vCPUs (Intel Xeon).", "melt and quench of the insulator on the channel with PET-MAD, 10 runs (289 atoms): 1,026 to 1,670 s each on 16 vCPUs (AMD EPYC).", "r²SCAN relaxation of the stack in the DFT code, 10 runs (385 atoms): 183 to 793 s each on 16 vCPUs (AMD EPYC, Intel Xeon)."]}